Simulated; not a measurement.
{"formula": "La2Co2Rh3B4", "space_group": "Fmmm", "property": "relaxed structure and formation energy", "method": {"name": "r²SCAN", "program": "dft", "known_error": "On magnetic metals in our tests, it missed measured formation enthalpies by 0.08 eV per atom and volumes by 2% on average. Its competing phases and elements may have used any of our builds. Put on one zero, their energies agreed within 0.13 meV per atom in nine of ten, but about one magnetic run in fifty ended in another state."}, "notes": ["A learned potential took the relaxation's first steps, and DFT finished it. No distortion of lower symmetry was looked for, except any that an order of spins or orbitals brings, so the crystal may be unstable against one.", "The hull is built from a list of measured and predicted phases of these elements, in the same method. Most of those were relaxed by a learned potential and then loosely by DFT, which in a few left the potential's cell as it was.", "In our tests the cohesive energies of 22 transition metals missed by 0.4 eV per atom on average, and a compound carries its elements' errors in proportion.", "The states at the Fermi level are averaged over about 0.1 eV.", "A label such as Rh1 counts that element's sites, in the structure's order.", "Our list of phases has no other structure of this formula, so none was compared.", "r²SCAN puts the magnetic metals Cr, Fe and Co too low in energy beside many of their compounds, so one that has been made can seem unstable, most of all where that element is among its competing phases. In our tests, the formation energies of CoSb, Co₂P, Zr₂Co, HfCo₂, FeGe, FeSi and Cr₃Si lay about 0.1 to 0.2 eV per atom above measured ones, but those of Pt's alloys with Cr or Fe (CrPt₃, FePt, FePt₃ and Fe₃Pt) lay about as far below."], "caution": "Some of these results are doubtful; see the notes after them.", "structure": {"cell": {"a": 5.371, "b": 9.936, "c": 10.948}, "sites": [["La", "8i", 0, 0, 0.3537], ["Co", "8f", 0.25, 0.25, 0.25], ["Rh", "4a", 0, 0, 0], ["Rh", "8e", 0.25, 0.25, 0], ["B", "16m", 0, 0.1658, 0.1374]], "relaxed_in": "r²SCAN", "before_relaxation": {"source": "a calculated one, made by putting other elements into a structure from the Materials Project or the Crystallography Open Database and relaxing it with the learned potential PET-OMat", "space_group": "Fmmm", "cell": {"a": 5.369, "b": 9.959, "c": 11.06}, "sites": [["La", "8i", 0, 0, 0.3538], ["Co", "8f", 0.25, 0.25, 0.25], ["Rh", "4a", 0, 0, 0], ["Rh", "8e", 0.25, 0.25, 0], ["B", "16m", 0, 0.1632, 0.1368]]}}, "values": {"formation_energy_eV_per_atom": -0.606, "energy_above_hull_meV_per_atom": 11, "cohesive_energy_eV_per_atom": 5.91, "band_gap_eV": 0.0, "states_at_fermi_level_per_eV_per_atom": 0.37, "unenhanced_sommerfeld_coefficient_mJ_per_K2_per_mol_of_atoms": 0.87, "density_g_per_cm3": 8.5, "volume_Å3_per_atom": 13.28, "magnetic_order": "antiferromagnetic", "kind_of_order_is_decided_in_this_method": false, "net_moment_μB_per_formula_unit": 0.0, "dimensions_of_bonding": 3, "is_polar": false, "nearest_neighbours_Å": {"Co–B": 2.01, "Rh–B": 2.18, "La–B": 2.88}, "neighbours": {"La": "8 B (2 at 2.88, 4 at 3.15 and 2 at 3.32 Å), 4 Co at 3.04 Å, 6 Rh (2 at 3.13 and 4 at 3.25 Å) and 3 La (1 at 3.20 and 2 at 3.52 Å)", "Co": "4 B at 2.01 Å, 2 Co at 2.69 Å, 2 Rh at 2.74 Å and 4 La at 3.04 Å", "Rh1": "4 B at 2.23 Å, 4 Rh at 2.82 Å and 4 La at 3.13 Å", "Rh2": "4 B at 2.18 Å, 4 Rh (2 at 2.69 and 2 at 2.82 Å), 2 Co at 2.74 Å and 4 La at 3.25 Å", "B": "2 Co at 2.01 Å, 3 Rh (2 at 2.18 and 1 at 2.23 Å) and 3 La (1 at 2.88 and 2 at 3.15 Å)"}, "lowest_mixture_of_other_formulas": [{"formula": "LaRh2B2", "space_group": "Fddd", "share_of_atoms": 0.682, "formation_energy_eV_per_atom": -0.759, "structure_is_from": "OQMD"}, {"formula": "LaCo2B2", "space_group": "I4/mmm", "share_of_atoms": 0.227, "formation_energy_eV_per_atom": -0.437, "structure_is_from": "the Materials Project"}, {"formula": "Co", "share_of_atoms": 0.091}], "energy_above_that_mixture_meV_per_atom": 11}, "notes_on_the_results": {"notes": ["The formation energy is relative to double hcp La, ferromagnetic fcc Co (lower in r²SCAN than its usual form), fcc Rh and α-rhombohedral B.", "The magnetic order is undecided, since the lowest states are too close to rank with confidence. DFT often gives a metal weak moments that the real one lacks, so this one's may not be real."]}, "run_times": {"relaxation_and_ground_state": ["The learned potential PET-OMat, first guess at the structure, which DFT may not use (11 atoms): 12 s on 4 vCPUs (AMD EPYC).", "r²SCAN single point, 6 runs (11 atoms): from 13 s (320 k-points, light settings) to 58 s (320 k-points, spin-polarised, light settings) on 4 vCPUs, summing to 3.1 min.", "r²SCAN single point, 8 runs (spin-polarised): from 19 s to 53 s (both of those: 22 atoms, 160 k-points, light settings) on 16 vCPUs, summing to 4.0 min.", "r²SCAN single point (22 atoms, 180 k-points, spin-polarised, light settings): 5 s on one H100 GPU.", "r²SCAN relaxation, 2 runs (11 atoms, spin-polarised): 22 s (256 k-points, 6 steps) and 48 s (768 k-points, 4 steps) on 16 vCPUs.", "r²SCAN single point with band energies (22 atoms, 384 k-points, bands at 160 k-points, spin-polarised): 81 s on 16 vCPUs (AMD EPYC).", "Together these used 2.0 vCPU-hours and 5 s of an H100."]}}